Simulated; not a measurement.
{"formula": "CoMnBr4", "space_group": "C2/m", "property": "orbital make-up of the electronic states", "method": {"name": "r²SCAN+U+rVV10 (U = 2.3 eV on Co and 1.7 eV on Mn), with Löwdin's projections of the states", "program": "our DFT code", "known_error": "In our tests on eleven compounds of Cr to Ni, VASP's U, which acts on other orbitals than our DFT code's, gave the d states 1 to 9 points more of the valence edge, in one made the lowest empty state another band's, and moved the d states' centre up by up to 0.4 eV and the anion's p down by up to 0.6 in the five where those were compared, while another choice of orbitals often changes a share by 10 to 60% of itself."}, "notes": ["Our DFT code projects the states on free atoms' orbitals, made orthogonal by Löwdin's method, and our own script averages over energy, so counts and shares are approximate.", "A shell's centre is the mean energy of the middle 80% of its filled states, over all its element's atoms, and its marks are the means around their 10% and 90% points. Its count includes its share of the bonds, so a formally empty shell has one too.", "Energies are from the valence-band top, and states are counted down to −12 eV, or −17 for Br 4p. A shell may have gaps between its marks, so its centre is a mean and needn't be a level. Weight in a distant band can pull a mark far out, and the centre too.", "The U lowers the filled states of the shell that it acts on and raises the empty ones, so these figures depend on its size.", "The shares of the highest filled and the lowest empty state are means over any states that are degenerate with them. Those within 0.3 eV can differ, since a flatter band nearby can outweigh that state.", "The rest of the states lies in shells that aren't named, such as most elements' outer s, or in no orbital, as between the atoms. Most metals' empty p shells aren't projected on, so their neighbours' counts and shares take in part of that weight.", "These states are calculated without spin–orbit coupling, which would split Br 4p.", "The remaining notes are on the crystal's structure and ground state.", "In our tests on five chlorides and bromides, the gap in r²SCAN with a U was up to 1.5 eV too narrow.", "r²SCAN+U+rVV10 can choose the wrong magnetic order, or give one to a crystal that really has none."], "caution": "The crystal's structure or ground state is in some doubt; see the notes after the results.", "structure": {"cell": {"a": 14.022, "b": 3.802, "c": 6.592, "beta": 118.09}, "sites": [["Co", "2a", 0, 0, 0], ["Mn", "2d", 0, 0.5, 0.5], ["Br", "4i", 0.1206, 0, 0.4462], ["Br", "4i", 0.3817, 0, 0.0405]], "relaxed_in": "r²SCAN+U+rVV10 (U = 2.3 eV on Co and 1.7 eV on Mn)", "starting_structure": "a calculated one from the Alexandria database"}, "values": {"filled_shells": {"Co 3d": {"electrons_per_atom": 7.3, "centre_eV": -3.76, "lower_mark_eV": -5.3, "upper_mark_eV": -1.4}, "Mn 3d": {"electrons_per_atom": 5.2, "centre_eV": -3.21, "lower_mark_eV": -4.3, "upper_mark_eV": -1.1}, "Br 4p": {"electrons_per_atom": 5.5, "centre_eV": -2.31, "lower_mark_eV": -4.2, "upper_mark_eV": -0.7}}, "shares_within_0.3_eV_of_the_valence_band_top_percent": {"Br 4p": 76, "Mn 3d": 23, "Co 3d": 1, "the rest": 1}, "shares_within_0.3_eV_of_the_conduction_band_bottom_percent": {"Co 3d": 94, "Br 4p": 2, "Mn 3d": 1, "the rest": 2}, "shares_of_the_highest_filled_state_percent": {"Br 4p": 77, "Mn 3d": 21, "Co 3d": 1}, "shares_of_the_lowest_empty_state_percent": {"Co 3d": 93, "Mn 3d": 3, "Br 4p": 1, "the rest": 3}}, "ground_state": {"method": "r²SCAN+U+rVV10", "program": "our DFT code", "energy_above_hull_meV_per_atom": 5, "magnetic_order": "antiferromagnetic"}, "notes_on_the_results": {"notes": ["The remaining notes are on the crystal's structure and ground state.", "The electrons with a U may settle in several states, and this is the lowest that a search found in this cell."]}, "run_times": {"this_property": ["Our DFT code, r²SCAN+U+rVV10 single point with density of states (12 atoms, 84 k-points, 675-point k-mesh for the density of states, spin-polarised): 58 s on 16 vCPUs (Intel Xeon)."]}}